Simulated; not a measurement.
{"formula": "La15Rh5Cd2", "space_group": "R3m", "property": "Bader charges", "method": {"name": "r²SCAN, with Bader's analysis of the density", "program": "our DFT code", "known_error": "In our tests on over 100 crystals, our DFT code's and VASP's mean charges of an element differed by 0.01 e in the median, and by about 0.3 e at most, in perchlorates, where our DFT code's match a calculation with all the electrons."}, "notes": ["Sites are numbered by element in the order of the structure's list, and are given only where an element's atoms differ by 0.05 e or more.", "A Bader charge is not an oxidation state: in a salt it's usually smaller, and in an alloy it also counts how the atoms share the space.", "Our own script averages the atoms' charges, and gives any maximum of the density on a bond between two like atoms of a non-metal or metalloid to those atoms.", "Electrons between the atoms, as in an electride, count as an atom's unless the density has a maximum there."], "values": {"mean_charges_e": {"La": 0.79, "Rh": -1.92, "Cd": -1.14}, "charges_of_unlike_sites_e": {"La1": 0.82, "La2": 1.06, "La3": 0.82, "La4": 0.69, "La5": 0.58, "La6": 0.84, "La7": 0.86, "La8": 1.06, "La9": 0.91, "La10": 0.97, "La11": 0.77, "La12": 0.35}, "mean_basin_volumes_Å3": {"La": 29.4, "Rh": 30.1, "Cd": 33.9}}, "structure": {"cell": {"a": 10.131, "c": 44.56}, "sites": [["La", "3a", 0, 0, 0], ["La", "3a", 0, 0, 0.1544], ["La", "3a", 0, 0, 0.4093], ["La", "9b", 0.1274, 0.8726, 0.0837], ["La", "9b", 0.1264, 0.8736, 0.5605], ["La", "9b", 0.1258, 0.8742, 0.8453], ["La", "9b", 0.1268, 0.8732, 0.702], ["La", "9b", 0.1313, 0.8687, 0.9304], ["La", "9b", 0.2049, 0.7951, 0.007], ["La", "9b", 0.207, 0.793, 0.2977], ["La", "9b", 0.2083, 0.7917, 0.4398], ["La", "9b", 0.2091, 0.7909, 0.1574], ["Rh", "3a", 0, 0, 0.8869], ["Rh", "9b", 0.1458, 0.8542, 0.3751], ["Rh", "9b", 0.1853, 0.8147, 0.6327], ["Rh", "9b", 0.1894, 0.8106, 0.7875], ["Cd", "3a", 0, 0, 0.2812], ["Cd", "9b", 0.1042, 0.8958, 0.2231]], "relaxed_in": "r²SCAN", "starting_structure": "a calculated one from the Materials Project"}, "ground_state": {"method": "r²SCAN", "program": "our DFT code", "energy_above_hull_meV_per_atom": 0, "magnetic_order": "none"}, "run_times": {"this_property": ["Our DFT code, r²SCAN single point with Bader charges (44 atoms, 108 k-points): 3.7 min on 16 vCPUs (Intel Xeon)."]}}